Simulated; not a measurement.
{"formula": "CeV2O5", "space_group": "Cmcm", "property": "effective masses", "method": {"name": "r²SCAN+U without spin–orbit coupling or phonons, as the bare bands' conductivity masses, averaged over each edge's carriers at 300 K", "program": "The DFT code and BoltzTraP2 26.3.1", "known_error": "Our tests don't cover masses that fail their checks, or that are from a gap under 0.1 eV."}, "notes": ["Values are capped at 50 mₑ. A heavier mass is only rough, and the interpolation's noise can make it far too light.", "These masses can depend strongly on the U, and with the same U two codes differed by a quarter in one of our tests. Real carriers in such a crystal may hop as small polarons, which are left out.", "The remaining notes are on the crystal's structure and ground state.", "In our tests on oxides, the gap in r²SCAN with a U missed measured ones by 0.5 eV on average, and was about as often too wide as too narrow.", "r²SCAN+U can choose the wrong magnetic order, or give one to a crystal that really has none."], "caution": "Some of these results are doubtful; see the notes after them.", "structure": {"cell": {"a": 4.077, "b": 9.523, "c": 9.49}, "sites": [["Ce", "4c", 0, 0.0411, 0.25], ["V", "8f", 0, 0.3478, 0.0509], ["O", "4c", 0, 0.3002, 0.25], ["O", "8f", 0, 0.1623, 0.5318], ["O", "8f", 0, 0.4506, 0.618]], "relaxed_in": "r²SCAN+U (U = 1 eV on Ce and 1 eV on V)", "starting_structure": "a calculated one from the Alexandria database"}, "values": {"electron_mass_mₑ": null, "hole_mass_mₑ": null}, "ground_state": {"method": "r²SCAN+U", "program": "dft", "energy_above_hull_meV_per_atom": 68, "magnetic_order": "antiferromagnetic", "kind_of_order_is_decided_in_this_method": false}, "notes_on_the_results": {"notes": ["Carrier masses, by BoltzTraP2 on the DFT code's bands in r²SCAN+U without spin–orbit coupling, whose gap is 0.07 eV. They are averaged over the carriers in all of a band edge's valleys at 300 K, with one relaxation time, and over magnetic domains. The figures in these notes are only a guide, and aren't given as values.", "Electrons: 4.92 mₑ along c, 10.1 along a and 21.3 along b, with a harmonic mean of 8.60. Their density-of-states mass, with all bands and valleys, is 9.13 mₑ. At the edge's own wavevector, the next band of its spin lies 0.23 eV higher. Among the states within 0.1 eV of the edge, that vertical distance falls to zero.", "Holes: 19.2 mₑ along c, 68 along b and 150 along a, with a harmonic mean of 40.8. Their density-of-states mass, with all bands and valleys, is 23.2 mₑ. At the edge's own wavevector, the next band of its spin lies 0.07 eV lower. Among the states within 0.1 eV of the edge, that vertical distance falls to zero.", "The magnetic cell is twice as large as the crystal's primitive cell. That folds the bands, so the next band can be the same one, brought from another wavevector.", "With a gap under 0.1 eV the masses are unsure, since a slight error in the levels could close it, or change a light mass greatly.", "The remaining notes are on the crystal's structure and ground state.", "The magnetic order is undecided, since the lowest states are too close to rank with confidence.", "An order of the f orbitals strains the crystal by up to 0.3% and shifts atoms by up to 0.03 Å, which is averaged out in the structure that is given."]}, "run_times": {"this_property": ["r²SCAN+U single point with band energies, 6 runs (32 atoms, 240 k-points, spin-polarised): from 95 s (bands at 2 k-points) to 5.3 min (bands at 320 k-points) on 16 vCPUs (AMD EPYC), summing to 18 min.", "BoltzTraP2, band interpolation and Boltzmann transport (32 atoms, 14 bands, 553 irreducible k-points): 7 s on 4 vCPUs (AMD EPYC).", "Together these used 4.9 vCPU-hours."]}}